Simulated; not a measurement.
{"formula": "K7PbBi2B15O30", "space_group": "R32", "property": "Bader charges", "method": {"name": "r²SCAN, with Bader's analysis of the density", "program": "our DFT code", "known_error": "In our tests on over 100 crystals, our DFT code's and VASP's mean charges of an element differed by 0.01 e in the median, and by about 0.3 e at most, in perchlorates, where our DFT code's match a calculation with all the electrons."}, "notes": ["Sites are numbered by element in the order of the structure's list, and are given only where an element's atoms differ by 0.05 e or more.", "A Bader charge is not an oxidation state: in a salt it's usually smaller, and in an alloy it also counts how the atoms share the space.", "Our own script averages the atoms' charges, and gives any maximum of the density on a bond between two like atoms of a non-metal or metalloid to those atoms.", "The values leave out spin–orbit coupling.", "The remaining notes are on the crystal's structure and ground state.", "With spin–orbit coupling a gap in r²SCAN is usually too narrow, so it needn't be nearer the real one than the gap without."], "caution": "The crystal's structure or ground state is in some doubt; see the notes after the results.", "structure": {"cell": {"a": 13.327, "c": 15.397}, "sites": [["K", "3a", 0, 0, 0], ["K", "9d", 0.4878, 0, 0], ["K", "9e", 0.4721, 0, 0.5], ["Pb", "3b", 0, 0, 0.5], ["Bi", "6c", 0, 0, 0.265], ["B", "9d", 0.7485, 0, 0], ["B", "18f", 0.083, 0.557, 0.2839], ["B", "18f", 0.0971, 0.5634, 0.7993], ["O", "18f", 0.0094, 0.8186, 0.0771], ["O", "18f", 0.0185, 0.4952, 0.2117], ["O", "18f", 0.034, 0.5974, 0.3432], ["O", "18f", 0.0493, 0.1434, 0.6265], ["O", "18f", 0.0579, 0.1766, 0.1958]], "relaxed_in": "r²SCAN", "starting_structure": "a calculated one from the Materials Cloud three-dimensional crystals database, as copied in the data set Massive Atomic Diversity"}, "values": {"mean_charges_e": {"K": 0.89, "Pb": 1.5, "Bi": 2.08, "B": 2.41, "O": -1.6}, "charges_of_unlike_sites_e": {"O1": -1.64, "O2": -1.65, "O3": -1.64, "O4": -1.53, "O5": -1.55}, "mean_basin_volumes_Å3": {"K": 21.0, "Pb": 24.4, "Bi": 18.6, "B": 1.7, "O": 17.5}}, "ground_state": {"method": "r²SCAN", "program": "our DFT code", "energy_above_hull_meV_per_atom": 19, "magnetic_order": "none"}, "notes_on_the_results": {"notes": ["The basins leave out 4% of the cell, where the density is under 0.001 electrons per bohr³.", "The remaining notes are on the crystal's structure and ground state.", "The ground state's band edges weren't searched for again with spin–orbit coupling, so its gap with that may be too wide.", "Without spin–orbit coupling, a wide gap in r²SCAN of an oxide of Bi is typically within about 10% of the measured edge of absorption."]}, "run_times": {"this_property": ["Our DFT code, r²SCAN single point with Bader charges (55 atoms, 54 k-points): 43 s on 16 vCPUs (AMD EPYC)."]}}